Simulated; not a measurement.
{"material": "amorphous Ti₅₁Nb₃₅Ta₁₄ oxide", "nominal_atomic_percent": {"Nb": 10.79, "O": 69.18, "Ta": 4.31, "Ti": 15.72}, "how_its_cells_were_made": "The learned potential PET-MAD-S 1.6 cooled 6 melts of about 102 atoms (starting temperature 3300 to 3700 K) at 72 to 81 K/ps, with its pressure corrected to DFT's, to 45% of their starting temperature, and then to 300 K in a few ps. VASP, in r²SCAN+rVV10 without spin, then relaxed each glass's atoms and volume at 0 K. Springs kept the hot anions from pairing. So fast a quench leaves more disorder than a real glass has, and the composition may really crystallise or unmix.", "cell": "Number 3 of 6. One cell's values scatter about the glass's.", "atoms_in_the_cell": {"Nb": 12, "O": 72, "Ta": 4, "Ti": 16}, "structure": {"method": "A learned potential's quench, last relaxed in r²SCAN+rVV10 by our DFT code.", "cubic_cell_side_angstrom": 11.077, "positions_angstrom": {"Nb": [[3.99, 10.34, 2.14], [9.34, 10.44, 0.61], [4.94, 7.0, 2.37], [2.29, 8.5, 7.58], [7.98, 6.49, 1.29], [5.52, 3.08, 1.66], [3.44, 3.31, 6.35], [10.45, 3.44, 8.84], [9.1, 3.06, 1.63], [8.8, 7.69, 9.21], [1.25, 4.04, 2.87], [5.34, 7.24, 9.94]], "O": [[4.99, 8.78, 2.88], [3.76, 6.79, 0.87], [4.29, 2.92, 0.14], [5.81, 9.42, 9.85], [2.5, 1.79, 5.71], [9.64, 2.67, 3.47], [7.19, 2.45, 2.79], [1.81, 6.91, 8.47], [3.82, 9.87, 0.35], [1.35, 2.3, 3.39], [0.74, 2.34, 9.47], [5.63, 0.33, 2.0], [10.62, 7.88, 9.37], [10.8, 8.21, 3.99], [7.96, 2.73, 5.59], [10.91, 3.89, 1.63], [8.32, 8.06, 4.6], [8.66, 9.08, 10.64], [7.38, 0.57, 7.39], [1.18, 6.51, 5.81], [0.82, 10.85, 4.66], [2.31, 8.92, 2.51], [2.78, 4.34, 1.88], [9.49, 2.94, 10.77], [7.88, 9.23, 8.26], [3.92, 8.19, 9.01], [2.02, 5.08, 10.47], [10.79, 3.59, 7.0], [9.18, 10.0, 6.24], [8.76, 10.82, 3.99], [2.96, 0.81, 9.91], [5.12, 2.68, 6.08], [3.32, 2.98, 8.22], [4.06, 6.38, 3.84], [6.7, 6.84, 6.09], [6.43, 4.55, 4.51], [6.09, 2.78, 9.21], [6.77, 7.02, 8.9], [3.41, 8.03, 5.98], [8.8, 1.03, 1.53], [7.17, 3.01, 0.51], [7.91, 0.54, 10.15], [3.6, 10.14, 7.29], [9.0, 7.24, 7.36], [6.29, 7.32, 0.61], [0.79, 9.12, 6.77], [10.61, 5.21, 9.42], [8.38, 4.79, 1.98], [8.69, 2.95, 8.41], [2.73, 0.56, 2.32], [10.53, 9.65, 1.88], [0.98, 6.25, 3.1], [5.14, 0.46, 8.96], [4.78, 2.68, 3.32], [8.59, 6.33, 10.6], [0.12, 4.43, 4.5], [1.96, 9.73, 9.15], [7.92, 9.82, 1.98], [6.79, 6.69, 2.98], [3.77, 10.67, 4.38], [9.11, 5.34, 5.07], [3.74, 5.26, 6.72], [9.23, 7.47, 2.1], [10.87, 11.05, 10.69], [0.84, 7.38, 0.57], [6.65, 0.78, 4.59], [0.39, 0.38, 7.77], [6.16, 9.47, 6.13], [10.0, 1.35, 5.81], [2.63, 4.3, 4.75], [5.38, 4.89, 1.63], [4.73, 5.47, 9.94]], "Ta": [[1.13, 0.44, 9.46], [9.79, 3.27, 5.27], [0.81, 6.49, 10.0], [7.76, 8.41, 6.42]], "Ti": [[10.97, 6.36, 4.63], [7.74, 2.4, 9.9], [4.37, 9.63, 5.77], [9.21, 9.14, 3.33], [10.91, 10.69, 6.19], [7.41, 6.01, 4.67], [2.19, 0.81, 4.17], [3.57, 4.99, 0.28], [0.83, 8.09, 2.31], [7.36, 0.44, 2.8], [4.0, 10.1, 9.59], [4.4, 2.17, 9.44], [6.87, 10.69, 8.94], [2.97, 6.02, 5.34], [8.16, 0.69, 5.79], [6.23, 2.74, 4.57]]}}, "density": {"method": "The volume that VASP's r²SCAN+rVV10 gave after the learned potential's quench.", "known_error": "It was 4% from the measured density (root mean square) in 45 oxide glasses and dense films.", "g_per_cm3": 4.59}, "thermal_conductivity": {"method": "Calculated by the harmonic theory of Allen and Feldman, in r²SCAN+rVV10 without spin, by our plane-wave PAW DFT code. That relaxed the cell's atoms again at its volume, to 0.003 eV/Å, and found its force constants by perturbation theory, at 500 eV and Γ. They were interpolated to 4×4×4 wavevectors, with the long-ranged forces of the Born charges. A mode's diffusivity sums its couplings to the others by the heat flux, and we gave that sum's delta function a Gaussian's standard deviation of 1.1 meV, which is four spacings of the lower half of the modes. The modes have Bose–Einstein statistics, and the structure is frozen at every temperature. Anharmonicity, the long free paths of sound waves, any electrons' heat and a film's interfaces are left out.", "known_error": "It usually reads low, and it failed its check on films. For about 55 bulk oxide glasses at room temperature, it gave a median 0.8 of the measured value, and 0.65 to 1.1 for eight in ten. About a quarter of those were measured as diffusivities, which we multiplied by our own heat capacities. For 19 oxide and nitride films the median was 0.8 too, but that range was 0.5 to 1.6, and it predicted the changes between one laboratory's films no better than assuming none. In–Zn and In–Ga–Zn oxides read 0.45 to 0.75, and no oxide of Hf or Zr could be checked. Other temperatures are nearly unchecked, and the cold values can be much lower still, as Si₃N₄'s was at 100 K.", "at_300_k_w_per_m_k": 0.832, "along_x_y_and_z_at_300_k_w_per_m_k": [0.821, 0.837, 0.839], "by_temperature_w_per_m_k": {"100 K": 0.406, "150 K": 0.567, "200 K": 0.684, "250 K": 0.769, "300 K": 0.832, "400 K": 0.914, "500 K": 0.961, "600 K": 0.991}}, "dielectric_response": {"method": "Perturbation theory in r²SCAN+rVV10 by our DFT code, on a shifted 2×2×2 mesh, with the ions' part from the harmonic modes at Γ. One soft mode can dominate that part in a cell.", "known_error": "These weren't themselves checked against measurements. In 356 oxide cells both constants were a median 2% above those of a method in VASP, whose static constant erred by about 25% against measured oxides. That one was 1.6 to 1.8 times too high for five of nine films with much La or Zr, and only 0.4 to 0.6 of the four highest measured constants, those of Nb₂O₅, SrTa₂O₆, LaLuO₃ and a bismuth borate.", "electronic_dielectric_constant": 4.88, "static_dielectric_constant": 24.9, "mean_born_charges_e": {"Nb": 6.33, "O": -2.58, "Ta": 6.92, "Ti": 5.12}}, "run_times": ["r²SCAN+rVV10 relaxation, perturbation theory with a field and Allen–Feldman sums in our DFT code (104 atoms): 666 s on 16 vCPUs (AMD EPYC)."]}